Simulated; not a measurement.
{"formula": "MnFe6Al5", "space_group": "Cmmm", "property": "altermagnetism and spin splitting", "method": {"name": "r²SCAN", "program": "dft", "known_error": "Its classing of a given order agreed with a second analysis for all 137 antiferromagnets in our tests, so it is as sure as the calculated order and structure."}, "notes": ["In the calculated order, spins are parallel out to 2.52 Å, and opposed in all of the Fe1–Mn pairs at 2.58 Å and in none of the Fe1–Fe1 pairs at 2.61 Å. An element's sites are numbered as they come in the structure. The real crystal's pattern can be another.", "The remaining notes are on the crystal's structure and ground state.", "r²SCAN puts the magnetic metals Cr, Fe and Co too low in energy beside many of their compounds, so one that has been made can seem unstable, most of all where that element is among its competing phases.", "r²SCAN can give a metal moments that are too large, or that the real one lacks, and can choose the wrong order."], "caution": "The crystal's structure or ground state is in some doubt; see the notes after the results.", "structure": {"cell": {"a": 4.28, "b": 12.821, "c": 5.503}, "sites": [["Mn", "2a", 0, 0, 0], ["Fe", "4l", 0, 0.5, 0.2628], ["Fe", "8n", 0, 0.1664, 0.2431], ["Al", "2d", 0, 0, 0.5], ["Al", "4i", 0, 0.3382, 0], ["Al", "4j", 0, 0.3296, 0.5]], "relaxed_in": "r²SCAN", "starting_structure": "a calculated one from the Alexandria database"}, "values": {"is_altermagnet": false, "largest_spin_moment_within_a_sphere_μB": 3.16}, "ground_state": {"method": "r²SCAN", "program": "dft", "energy_above_hull_meV_per_atom": 108, "magnetic_order": "antiferromagnetic"}, "notes_on_the_results": {"notes": ["It isn't an altermagnet, since a translation takes one spin's atoms to the other's, which makes the two spins' bands the same at every k-point. None of the orders that were searched is one.", "The remaining notes are on the crystal's structure and ground state.", "Against the structure on which the magnetic orders were first compared, the lowest one's relaxation strains the crystal by up to 1.6% and shifts atoms by up to 0.14 Å."]}}